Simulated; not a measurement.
{"formula": "In2SnTe", "space_group": "I-42d", "property": "a calculation that gave no result", "of": {"calculation": "an absorption spectrum with spin–orbit coupling", "settings": {"gap": "HSE06", "wavelength": 589, "thickness": 500}}, "method": {"name": "an absorption spectrum with spin–orbit coupling, for the crystal as relaxed in r²SCAN+rVV10", "program": "dft"}, "notes": ["The remaining notes are on the crystal's structure and ground state.", "The ground state's two gaps alone don't show whether spin–orbit coupling has inverted the bands.", "With spin–orbit coupling a gap in r²SCAN+rVV10 is usually too narrow, unless the bands are inverted, so it needn't be nearer the real one than the gap without."], "caution": "The crystal's structure or ground state is in some doubt; see the notes after the results.", "structure": {"cell": {"a": 6.566, "c": 13.314}, "sites": [["In", "8d", 0.2298, 0.25, 0.125], ["Sn", "4a", 0, 0, 0], ["Te", "4b", 0, 0, 0.5]], "relaxed_in": "r²SCAN+rVV10", "starting_structure": "a calculated one from the Alexandria database"}, "ground_state": {"method": "r²SCAN+rVV10", "program": "dft", "energy_above_hull_meV_per_atom": 21, "magnetic_order": "none"}, "notes_on_the_results": {"notes": ["With spin–orbit coupling r²SCAN's bands have no gap, against 0.13 eV without it, and a metal's spectrum with the coupling hasn't been set up here.", "The remaining notes are on the crystal's structure and ground state.", "In r²SCAN+rVV10, a gap as narrow as this crystal's is often half the real one, or less."]}, "run_times": {"this_calculation": ["r²SCAN single point, 2 runs (8 atoms): 5 s (32 k-points) and 10 s (147 k-points) on 4 vCPUs (AMD EPYC).", "r²SCAN single point with band energies, 3 runs (8 atoms, 75 k-points): from 6 s (bands at 3 k-points) to 30 s (bands at 61 k-points) on 4 vCPUs, summing to 49 s.", "r²SCAN+SOC single point with band energies (8 atoms, 75 k-points, with a search for the band edges): 74 s on 16 vCPUs (AMD EPYC).", "Together these used 24 vCPU-minutes."]}}